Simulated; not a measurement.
{"formula": "Ti2Rh2Zn", "space_group": "Immm", "property": "optical response and colour of a metal", "method": {"name": "r²SCAN", "program": "dft", "known_error": "In our tests on 21 metals, its reflectance near 633 nm missed the measured one by 4 percentage points in the median, but by 19 to 28 in copper, TiN and AuAl₂, and in an earlier test by 38 in VN."}, "notes": ["The spectrum is that of independent particles, without local fields or spin–orbit coupling. The free electrons' damping isn't calculated, but taken as 0.1 eV. The transitions between bands are smeared by 0.1 eV, and their lifetimes, which would smooth peaks and dips, are left out.", "A reflectance is a flat surface's at normal incidence, and the colour is that of its mirror reflection in daylight. They and ε are means over polarisations. The film is free-standing and has that mean ε, and the sunlight is AM1.5G. The sphere is far smaller than the wavelength, and a value for a range is a mean over photon energy. The dip is the lowest clear local minimum from 390 to 750 nm, and its place is only rough.", "The lowest plasmon is taken as the first energy at which ε₁ rises through zero with an ε₂ under 2, or under 5 if that zero is sharp. The strongest peak of energy loss can lie far higher. Over 8 eV ε₁ often grazes zero, so the plasmon can be many eV wide, and another zero could have counted. Its energy hasn't been tested against measurement."], "structure": {"cell": {"a": 4.2, "b": 5.415, "c": 6.783}, "sites": [["Ti", "4i", 0, 0, 0.303], ["Rh", "4g", 0, 0.2636, 0], ["Zn", "2b", 0, 0.5, 0.5]], "relaxed_in": "r²SCAN", "starting_structure": "a calculated one from the Alexandria database"}, "values": {"unscreened_plasma_energy_of_free_electrons_eV": 4.03, "least_unscreened_plasma_energy_over_polarisations_eV": 3.4, "polarisation_of_plasmon_and_onset": "along a", "lowest_plasmon_eV": 13.27, "interband_onset_eV": null, "reflectance_percent": {"450 nm": 55, "550 nm": 50, "633 nm": 49, "650 nm": 49}, "permittivity_at_633_nm": {"ε1": 5.9, "ε2": 19}, "dip_in_reflectance": {"wavelength_nm": 630, "reflectance_percent": 49}, "interband_ε2": {"0.5 eV": 54, "0.75 eV": 50, "1 eV": 39, "1.25 eV": 26, "1.5 eV": 23, "2 eV": 19, "3 eV": 25, "5 eV": 11}, "colour_CIELAB": {"L*": 76, "a*": 0, "b*": -5, "C*": 5}, "sunlight_absorbed_by_an_opaque_piece_percent": 43, "daylight_through_a_10_nm_film_percent": 21, "width_of_hyperbolic_range_eV": 0.0, "absorption_of_a_small_sphere_in_water_um2_per_um3": {"400 to 700 nm": 10, "700 to 1350 nm": 5.3}, "mean_interband_ε2_from_800_to_2500_nm": 38}, "ground_state": {"method": "r²SCAN", "program": "dft", "energy_above_hull_meV_per_atom": 172, "magnetic_order": "none"}, "notes_on_the_results": {"notes": ["The free electrons' plasma energy is 4.03 eV (4.4 along a, 3.4 along b and 4.2 along c). The plasmon is given for light polarised along a, where the crystal conducts best. That polarisation's ε₁ first rises through zero at 1.47 eV, but with an ε₂ of 17 that is too damped to count as a plasmon. The lowest zero that is sharp, or has little loss, is the plasmon at 13.27 eV.", "Up to 8 eV, the mean ε₂ of the transitions between bands has local peaks of 56 at 0.6 eV and 25 at 2.9 eV. For light polarised along a, the ε₂ of the transitions between bands is already over 1 at 0.3 eV, the lowest energy that is looked at, so no onset is given. A clear window, in which it stays under 1 just above the plasmon, is looked for only where the plasmon lies under 5 eV.", "At 633 nm, by axis, ε is 4.2 + 16i along a, 5.9 + 27i along b and 7.6 + 16i along c. Depending on the polarisation, it reflects 46% along a, 55% along b and 44% along c, a contrast of 11 points.", "The absorption of a small sphere of it in water has no strong, clear peak between 0.5 and 5 eV, but rises to 47 μm² per μm³ by 5 eV. The sphere's plasmon needs ε₁ near −3.5 and a small ε₂.", "From 0.48 eV to 1.47 eV, ε₁ is negative for one polarisation and positive for another, and that is the widest of several such stretches. But to count as hyperbolic it has to be larger in size than ε₂ in both, and no such range is 0.05 eV wide. Within that stretch it comes nearest at 1.04 eV, where ε is −14 + 33i along a, 19 + 40i along b and −20 + 42i along c."]}, "run_times": {"this_property": ["r²SCAN single point with independent-particle optics (5 atoms, 768 k-points, 384-point k-mesh for the optics, 80 bands, k·p interpolation between the k-points): 76 s on 4 vCPUs (Intel Xeon)."]}}